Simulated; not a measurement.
{"formula": "MgPdAu", "space_group": "Cm", "property": "Bader charges", "method": {"name": "r²SCAN, with Bader's analysis of the density", "program": "our DFT code", "known_error": "In our tests on over 100 crystals, our DFT code's and VASP's mean charges of an element differed by 0.01 e in the median, and by about 0.3 e at most, in perchlorates, where our DFT code's match a calculation with all the electrons."}, "notes": ["Sites are numbered by element in the order of the structure's list, and are given only where an element's atoms differ by 0.05 e or more.", "A Bader charge is not an oxidation state: in a salt it's usually smaller, and in an alloy it also counts how the atoms share the space.", "Our own script averages the atoms' charges, and gives any maximum of the density on a bond between two like atoms of a non-metal or metalloid to those atoms.", "Electrons between the atoms, as in an electride, count as an atom's unless the density has a maximum there.", "The values leave out spin–orbit coupling."], "structure": {"cell": {"a": 8.778, "b": 4.089, "c": 5.621, "beta": 104.65}, "sites": [["Mg", "2a", 0, 0, 0], ["Mg", "2a", 0.3107, 0, 0.6356], ["Pd", "2a", 0.3282, 0, 0.1324], ["Pd", "2a", 0.6549, 0, 0.8137], ["Au", "2a", 0.6566, 0, 0.3095], ["Au", "2a", 0.984, 0, 0.4967]], "relaxed_in": "r²SCAN", "starting_structure": "a calculated one from the Open Quantum Materials Database"}, "values": {"mean_charges_e": {"Mg": 1.61, "Pd": -0.79, "Au": -0.82}, "charges_of_unlike_sites_e": {"Au1": -0.67, "Au2": -0.97}, "mean_basin_volumes_Å3": {"Mg": 5.6, "Pd": 21.1, "Au": 22.1}}, "ground_state": {"method": "r²SCAN", "program": "our DFT code", "energy_above_hull_meV_per_atom": 13, "magnetic_order": "none"}, "run_times": {"this_property": ["Our DFT code, r²SCAN single point with Bader charges (6 atoms, 972 k-points): 46 s on 4 vCPUs (AMD EPYC)."]}}